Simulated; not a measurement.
{"property": "binding of a point defect to a dislocation", "host": "GaP", "host_structure": "zinc-blende", "dislocation": "perfect 60° dislocation", "burgers_vector": "1/2⟨110⟩, 3.86 Å long", "line": "⟨110⟩", "glide_plane": "{111}", "core": "Ga core", "form": "glide set, with a 5/7 ring and a single period (rings as seen along the line)", "defect": "N in place of P", "series": ["Substitutes for P, and its vacancy, at the perfect 60° dislocation (Ga core) in GaP, by defect", "N in place of P at the dislocations of GaP, by dislocation"], "definition": "The defect's energy in the perfect crystal less that at its best place found at the core, each over the same cell without it, so that a positive value means attraction. The defect is defined by the atoms added and removed, and may take any shape. The main value has the Fermi level at the middle of each method's own gap, and on each side the charge that HSE06 makes stable there, among those found. The cores' own bands keep their filling.", "cell": "A periodic cell of 576 atoms, 15.4 Å long along the line, has two straight dislocations of opposite sign. Each lies 19 Å from the nearest other, and the cell was strained to cancel its mean stress, except along the line. They were begun undissociated, and the cell is too small for widely split partials. The two cores are chemically unlike, and can carry opposite charges, which shifts each one's electrostatic potential. One dislocation takes the defect.", "method": "Plane-wave PAW DFT in our DFT code, at 0 K, with no vibrations or spin–orbit coupling. Every run has a cutoff of 330 eV (the middle of its fade, and below the program's default for many elements) and Gaussian smearing of 0.01 eV. r²SCAN relaxed the structures, at its own lattice. The values in HSE06 and a dielectric-dependent r²SCAN hybrid (10.7% exact exchange, which is 1/ε∞ in r²SCAN) are single points on those. Each supercell's energy follows our DFT code's search for lower electronic states, magnetic ones included. The reference is a perfect supercell of 576 atoms with the same length along the line. Forces are under 0.02 eV/Å, at the k-point (¼, ¼, ¼). Charged cells have Kumagai and Oba's correction, with r²SCAN's static permittivity (a mean of 11.4), and the two cells are aligned by the potential at the atoms farthest from the cores. A charge counts only where our own test finds its carriers bound to the defect, and not spread through the cell or along a core. A carrier that only a hybrid's own relaxation would trap is missed.", "search": "At the core the learned potential PET-MAD made 57 relaxations, from unlike sites and from random leaps. At each charge of the main search another learned potential relaxed 37 starts. DFT relaxed 22 structures: the lowest of those and some sites picked for their strain or bonding, and at other charges its own lowest and some with a bond opened. The perfect crystal was searched likewise, with 5 in DFT.", "known_errors": "This kind of calculation missed its small check against measurements. In Si, r²SCAN binds neutral O 44% and neutral B 90% more strongly than measured, and neutral Au 53% more weakly, though measurements average over sites. A weaker check of sites, mostly against images of nitride alloys, passed with 9 of 10: in eight cases in GaN, AlN and diamond (four from one experiment) r²SCAN puts the solute on the observed side of the core, as its size alone would, and in GaN it picks the dislocation that gathers more Al, but not the one that gathers more Mg. Binding energies in other hosts, and the charge levels, are unchecked. In 15 repeats, a cell with 1.8 times the atoms changed r²SCAN's binding by 0.025 eV (3%) on average, and by up to 0.08 eV (20%) for a charged dopant in GaAs. In 5, a longer line changed it by 0.016 eV (1%) on average. In 29 random cases, two searches from different seeds, one twice as wide and neither with exchanges of atoms, gave main values within 0.05 eV in 25. For a vacancy and an interstitial in SiC they differed by 0.6 and 0.7 eV (19 and 66%). In 6 cases the energy at some charge differed by over 0.1 eV, so the other charges and the levels are less sure. On 67 bindings in 14 semiconductors, r²SCAN in VASP differed by 0.024 eV (2%) on average, and at most by 0.18 eV (43%), for Cu in InP. That leaves out five in which VASP ended in another spin state, and those in which it gave no value. In 58 tests of r²SCAN, PBEsol and RPBE on small cells, these settings gave forces within 0.5% of those at 600 eV with the default cores.", "charge": {"at_the_core": 0, "in_the_perfect_crystal": 0}, "binding_energy_eV": {"r²SCAN": 0.89, "HSE06": 0.91, "dielectric-dependent r²SCAN hybrid": 0.93}, "agreement": "All find attraction. They span 0.04 eV, or 4% of their mean size.", "by_charge": {"+2": {"r²SCAN at the core": "leaves holes in a band", "r²SCAN in the perfect crystal": "leaves holes in a band"}, "0": {"r²SCAN at the core": "4 Ga at 1.98–2.03 Å, 0.0 μB", "r²SCAN in the perfect crystal": "4 Ga at 2.05–2.06 Å, 0.0 μB", "binding_eV": {"r²SCAN": 0.89, "HSE06": 0.91}}, "−1": {"r²SCAN at the core": "4 Ga at 1.98–2.02 Å, 1.0 μB", "r²SCAN in the perfect crystal": "4 Ga at 2.04–2.05 Å, 1.0 μB", "binding_eV": {"r²SCAN": 1.83, "HSE06": 1.92}}, "−2": {"r²SCAN at the core": "4 Ga at 1.96–2.04 Å, 0.0 μB, but not stable while the clean core is neutral, so the core itself may hold these carriers", "r²SCAN in the perfect crystal": "4 Ga at 2.04–2.05 Å, 0.0 μB, and metastable, as freeing carriers to a band gains 0.22 eV"}}, "charge_levels": {"about": "Transitions between the charges that count, in eV above the perfect crystal's valence edge, so with no shallow, hydrogen-like ones. HSE06 has only the charges that r²SCAN makes stable, or nearly so, in or near its gap, at the core or in the crystal. The core's are given only within the window in which the clean core stays neutral, as judged by the clean array's bands and by opening or forming a bond to trap two carriers, with like trials of one. Here it's narrowed by a deeper trap, which separate runs found by relaxing a guest's charged form without the guest.", "r²SCAN": {"crystal's_gap": 1.85, "in_the_perfect_crystal": "none found", "window": [0.22, 1.11], "at_the_core": {"0/−1": 0.96}, "binding_eV_with_the_Fermi_level_at_the_window's_ends": [0.89, 1.05]}, "HSE06": {"crystal's_gap": 2.23, "in_the_perfect_crystal": "none found", "window": [0.28, 1.47], "at_the_core": {"0/−1": 1.29}, "binding_eV_with_the_Fermi_level_at_the_window's_ends": [0.91, 1.11]}}, "by_place": {"about": "r²SCAN's binding at each unlike place that it relaxed, with the charge 0 there and in the perfect crystal.", "columns": ["x from the core's middle (Å)", "y", "the clean site's volume (% over the crystal's)", "nearest atoms", "binding (eV)"], "rows": [[-0.5, 3.3, -5.8, "4 Ga at 1.98–2.03 Å", 0.89], [2.6, 3.2, -5.0, "4 Ga at 2.00–2.04 Å", 0.68], [-3.7, 3.0, -2.1, "4 Ga at 1.99–2.06 Å", 0.33], [-2.1, -0.1, 1.7, "4 Ga at 1.94–2.14 Å", 0.07], [-0.6, 3.4, -5.8, "4 Ga at 1.95–2.03 Å", 0.07], [8.8, -9.7, 0.2, "4 Ga at 2.05–2.06 Å", -0.01, "between the dislocations"], [-0.7, -3.4, 15.8, "3 Ga at 1.92–1.96 Å", -0.87]]}, "structures_in_r²SCAN": {"about": "Of the main states. Atoms are given in Å from the guest, with z along the line, and at the core y normal to {111}. The crystal's nearest neighbours are 2.36 Å apart. A Löwdin charge depends on its basis, and suits only a comparison of the two places.", "clean_core": {"period_ang": 3.86, "in_7.71_ang_of_line": {"rings_of_3_4_5_or_7_atoms": {"5": 2, "7": 6}, "atoms_without_their_four_usual_neighbours": {"Ga bonded to 1 Ga and 2 P": 2, "Ga bonded to 1 Ga and 3 P": 2}}, "shortest_and_longest_bonds_ang": {"Ga–P": [2.28, 2.56], "Ga–Ga": [2.41, 2.41]}, "least_and_greatest_bond_angle_deg": [93, 143]}, "at_the_core": {"ang_from_the_core's_middle": 3.3, "side": "the extra half-plane's (compressed)", "clean_site's_Voronoi_volume_percent_over_the_crystal's": -5.8, "clean_site's_neighbours": {"Ga": 4}, "electron's_potential_energy_at_the_clean_site_over_the_far_atoms'_eV": 0.09, "nearest_atoms": "4 Ga at 1.98–2.03 Å", "ang_off_its_site": 0.14, "host_atoms_that_moved_over_0.3_bonds": 0, "Lowdin_charge_e": -0.74, "moment_added_to_the_cell_muB": 0.0, "atoms": ["N 0.00 0.00 0.00", "Ga 0.28 -1.87 0.57", "Ga -0.95 0.58 -1.67", "Ga 1.89 0.67 -0.19", "Ga -0.99 0.63 1.66", "P 3.09 -0.10 1.63", "P -3.09 -0.29 -1.71", "P 2.09 2.98 -0.18", "P -1.12 2.91 -1.91", "P -1.12 2.94 1.86", "P -1.52 -3.32 0.44", "P -0.01 -0.12 3.69", "P 3.05 -0.14 -2.13", "Ga 2.53 -2.36 1.38", "P -3.11 -0.27 2.05", "P -0.02 -0.09 -3.82", "Ga 0.30 -2.26 -3.14", "Ga -2.78 -2.63 -1.50"]}, "in_the_perfect_crystal": {"nearest_atoms": "4 Ga at 2.05–2.06 Å", "ang_off_its_site": 0.0, "host_atoms_that_moved_over_0.3_bonds": 0, "Lowdin_charge_e": -0.72, "moment_added_to_the_cell_muB": 0.0, "relaxation_volume_from_the_cell's_pressure_ang3": -21.8, "atoms": ["N 0.00 0.00 0.00", "Ga 1.94 0.68 0.00", "Ga 0.00 -2.05 0.00", "Ga -0.97 0.68 1.68", "Ga -0.97 0.68 -1.68", "P 1.09 -3.07 -1.89", "P 1.09 -3.07 1.89", "P 3.26 0.00 1.89", "P 3.26 0.00 -1.89", "P -3.26 0.00 1.88", "P -3.26 0.00 -1.88", "P -1.08 3.07 1.88", "P -1.08 3.07 -1.88", "P -2.17 -3.07 0.00", "P 2.17 3.07 0.00", "P 0.00 0.00 3.78", "P 0.00 0.00 -3.78"]}}, "run_times": ["r²SCAN relaxation of the host alone in the dipole's cell, with a search for lower electronic states, in our DFT code (576 atoms): 45 s on one H100.", "a search of a defect's sites and shapes, with the learned potential PET-MAD, 2 runs (576 atoms): 265 to 306 s each on 16 vCPUs (AMD EPYC, AMD EPYC 9755).", "r²SCAN relaxation of the defect in the dipole's cell, with a search for lower electronic states, in our DFT code, 22 runs (576 atoms): 43 to 109 s each on one H100.", "relaxations with a learned potential, and not DFT, 8 runs (576 atoms): 5 to 11 s each on one shared H100.", "r²SCAN relaxation of the host after the guest has left, in the dipole's cell, with a search for lower electronic states, in our DFT code, 3 runs (576 atoms): 50 to 56 s each on one H100.", "HSE06 single point of the defect in the dipole's cell, with a search for lower electronic states, in our DFT code, 3 runs (576 atoms): 99 to 103 s each on one H100.", "HSE06 single point of the host alone in the dipole's cell, with a search for lower electronic states, in our DFT code (576 atoms): 85 s on one H100.", "r²SCAN relaxation of carriers that the clean core traps, in the dipole's cell, with a search for lower electronic states, in our DFT code, 6 runs (576 atoms): 64 to 160 s each on one H100.", "HSE06 single point of carriers that the clean core traps, in the dipole's cell, with a search for lower electronic states, in our DFT code, 2 runs (576 atoms): 90 to 91 s each on one H100.", "dielectric-dependent r²SCAN hybrid single point of the defect in the dipole's cell, with a search for lower electronic states, in our DFT code (576 atoms): 122 s on one H100.", "dielectric-dependent r²SCAN hybrid single point of the host alone in the dipole's cell, with a search for lower electronic states, in our DFT code (576 atoms): 116 s on one H100.", "r²SCAN relaxation of the host alone in the perfect supercell, with a search for lower electronic states, in our DFT code (576 atoms): 35 s on one H200.", "r²SCAN relaxation of the defect in the perfect supercell, with a search for lower electronic states, in our DFT code, 5 runs (576 atoms): 45 to 160 s each on one H100.", "HSE06 single point of the defect in the perfect supercell, with a search for lower electronic states, in our DFT code, 3 runs (576 atoms): 93 to 228 s each on one H100.", "HSE06 single point of the host alone in the perfect supercell, with a search for lower electronic states, in our DFT code (576 atoms): 79 s on one H200.", "dielectric-dependent r²SCAN hybrid single point of the defect in the perfect supercell, with a search for lower electronic states, in our DFT code (576 atoms): 127 s on one H100.", "dielectric-dependent r²SCAN hybrid single point of the host alone in the perfect supercell, with a search for lower electronic states, in our DFT code (576 atoms): 112 s on one H200."]}